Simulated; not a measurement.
{"formula": "SnV3O8", "space_group": "P1", "property": "surface energy and band edges", "of": {"face": "(0 0 1)", "terminations": ["1.5 O (out of 2 O), with Sn at 0.24 Å beneath it as cut", "0.5 O (out of 2 O), with 2 O at 1.35 Å and V at 1.64 Å beneath it as cut"]}, "method": {"name": "r²SCAN+U (U = 1 eV on V) on a slab", "program": "dft"}, "notes": ["The cut shares one plane's atoms unevenly between the two sides, and a face that ends in a whole plane can have very different values.", "The cut breaks 11.1 Sn–O (2.03 to 2.15 Å) and 8.8 V–O (1.92 to 2.23 Å) bonds per nm², for the two new faces together.", "The slab's two sides differ, so its energy and stress are their means, and any pair of numbers is in the order of the terminations.", "With a U, the d or f electrons at a face may have several states, and no other was sought.", "The slab is bare and stoichiometric. A learned potential (PET-OMat) chose its cut.", "The values leave out spin–orbit coupling.", "The remaining notes are on the crystal's structure and ground state.", "r²SCAN+U can choose the wrong magnetic order, or give one to a crystal that really has none.", "A U can give moments to a compound with one d electron that really has none, as it does the metal SrVO₃, and VO₂, whose ions really pair.", "With a U, an order of the d orbitals can distort a crystal far more than it really does."], "caution": "Some of these results are doubtful; see the notes after them.", "structure": {"cell": {"a": 4.534, "b": 4.988, "c": 5.494, "alpha": 89.26, "beta": 89.34, "gamma": 89.15}, "sites": [["Sn", "1a", 0, 0, 0], ["V", "1a", 0.021, 0.5216, 0.346], ["V", "1a", 0.5043, 0.0197, 0.5032], ["V", "1a", 0.5152, 0.4917, 0.8309], ["O", "1a", 0.2299, 0.6506, 0.0481], ["O", "1a", 0.2344, 0.1705, 0.297], ["O", "1a", 0.2639, 0.6719, 0.5398], ["O", "1a", 0.2798, 0.1882, 0.7733], ["O", "1a", 0.7086, 0.8364, 0.7685], ["O", "1a", 0.7274, 0.3363, 0.5408], ["O", "1a", 0.7616, 0.3553, 0.0416], ["O", "1a", 0.7722, 0.8322, 0.2907]], "relaxed_in": "r²SCAN+U (U = 1 eV on V)", "starting_structure": "a calculated one from the Alexandria database", "slab": {"atoms": 72, "thickness_A": 16.5, "surface_cell": {"a": 4.99, "b": 9.07, "gamma": 89.1}}}, "values": {"mean_surface_energy_J_per_m2": null, "ionisation_energy_eV": null, "electron_affinity_eV": null}, "ground_state": {"method": "r²SCAN+U", "program": "dft", "energy_above_hull_meV_per_atom": 32, "magnetic_order": "ferromagnetic"}, "notes_on_the_results": {"notes": ["As cut, the slab has an electric field inside, from a polar cut or from charge that passes between its sides, and it wasn't relaxed. Another termination of this face needn't have one. Such a field tilts a slab's levels, and makes its energy depend on its thickness. So its figures are unreliable, and none is given as a value.", "The remaining notes are on the crystal's structure and ground state.", "The crystal's relaxation began in space group P2 with 12 atoms in the primitive cell, and didn't keep that symmetry."], "on_the_method": {"known_error": "None applies, since it gives no value."}}, "run_times": {"this_property": ["The learned potential PET-OMat, first guess at the structure, which DFT may not use (12 atoms): 9 s on 4 vCPUs (Intel Xeon).", "The learned potential PET-OMat, screening and relaxations of candidate slabs, 5 runs (at most 96 atoms): from 1.8 min (1 face) to 6.5 min (14 faces) on 16 vCPUs, summing to 16 min.", "r²SCAN+U single point, 35 runs (spin-polarised): from 19 s (12 atoms, 240 k-points) to 36 min (144 atoms, 12 k-points, cell with vacuum) on 16 vCPUs (AMD EPYC), summing to 2.8 h.", "r²SCAN+U single point, 6 runs (spin-polarised, cell with vacuum): from 5.3 min (60 atoms, 120 k-points) to 67 min (120 atoms, 60 k-points) on 32 vCPUs, summing to 2.5 h.", "r²SCAN+U relaxation in a fixed cell, 14 runs (spin-polarised): from 40 s (12 atoms, 240 k-points, 7 steps) to 19 min (60 atoms, 40 k-points, cell with vacuum, 17 steps) on 16 vCPUs (AMD EPYC), summing to 95 min.", "r²SCAN+U single point with band energies, 3 runs (spin-polarised): from 16 s (12 atoms, 160 k-points, bands at 1 k-point) to 9.2 min (60 atoms, 96 k-points, bands at 29 k-points, cell with vacuum) on 16 vCPUs (AMD EPYC), summing to 18 min.", "r²SCAN+U single point with band energies (12 atoms, 54 k-points, bands at 1 k-point, spin-polarised): 12 s on 4 vCPUs (AMD EPYC).", "HSE06 single point with band energies (12 atoms, 54 k-points, bands at 6 k-points, spin-polarised): 59 s on 16 vCPUs (AMD EPYC).", "HSE06 single point, 2 runs (spin-polarised, cell with vacuum): 78 min (48 atoms, 9 k-points) and 85 min (36 atoms, 15 k-points) on 16 vCPUs (AMD EPYC).", "Together these used 204 vCPU-hours.", "These runs were for 9 cuts of its faces together."]}}